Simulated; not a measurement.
{"formula": "Ir4SiP", "space_group": "P4/mmm", "property": "phonon-limited electrical resistivity", "method": {"name": "Harmonic phonons and their coupling to the electrons by linear response in r²SCAN, without spin–orbit coupling, and then the Boltzmann equation, whose result our own script scales to the converged plasma energy", "program": "dft", "known_error": "In our tests it gave 0.35 to 1.6 times the measured resistivities of 37 compounds, and typically 0.85 times."}, "notes": ["The mesh of phonons stands for a supercell 11 Å wide. The electrons' smearing of 0.4 eV, with which the phonons were calculated, can hide a weak charge-density wave. For the sums over the Fermi surface, the phonons and their coupling were interpolated onto a much denser mesh.", "The resistivity that is given without an axis is the inverse of the conductivity's mean over directions, the mean free path is a mean too, and the plasma energy a root mean square.", "The mean free path isn't scaled to the converged plasma energy, and its convergence with the mesh for the Fermi surface wasn't checked. With an eighth of the points on the mesh for the Fermi surface, the resistivity comes out within 1%, and the wire's differs by under 1%. The full mesh's density of states is within 3% of the converged one. The phonons' own mesh wasn't refined. At q = (0.5, 0, 0), q = (0.5, 0, 0.5), q = (0.5, 0.5, 0) and q = (0.5, 0.5, 0.5) in the reciprocal axes of the cell that is given, where a distortion would double the primitive cell, the phonons are merely interpolated, so an instability there could be missed.", "Spin–orbit coupling is left out, which may matter with Ir.", "In our tests on 20 superconductors, λ in r²SCAN was typically 1.5 times the value inferred from experiment."], "structure": {"cell": {"a": 3.942, "c": 5.582}, "sites": [["Ir", "4i", 0, 0.5, 0.2533], ["Si", "1a", 0, 0, 0], ["P", "1d", 0.5, 0.5, 0.5]], "relaxed_in": "r²SCAN", "starting_structure": "a calculated one from the Open Quantum Materials Database"}, "values": {"resistivity_300K_microohm_cm": 6.7, "resistivity_by_axis_300K_microohm_cm": {"a": 6.7, "c": 6.8}, "resistivity_rise_300K_percent_per_K": 0.37, "resistivity_77K_microohm_cm": 1.1, "resistivity_of_8nm_wire_along_best_of_three_axes_300K_microohm_cm": 14, "current_weighted_mean_free_path_300K_nm": 11, "drude_lifetime_300K_fs": 10, "electronic_thermal_conductivity_by_wiedemann_franz_300K_W_per_m_K": 110, "plasma_energy_eV": 8.5, "plasma_energy_by_axis_eV": {"a": 8.5, "c": 8.4}, "root_mean_square_fermi_speed_1e6_m_per_s": 0.81, "states_of_both_spins_at_fermi_level_per_eV_per_atom": 0.61, "electron_phonon_coupling_lambda": 0.39, "transport_electron_phonon_coupling": 0.43, "phonon_energy_below_which_half_of_the_transport_coupling_lies_meV": 16, "phonon_energy_below_which_half_of_the_resistivity_at_77K_lies_meV": 14}, "ground_state": {"method": "r²SCAN", "program": "dft", "energy_above_hull_meV_per_atom": 0, "magnetic_order": "none"}, "notes_on_the_results": {"notes": ["In μΩ cm, the resistivity is 1207 times the transport coupling, λ_tr, over the square of the plasma energy in eV, times 0.95 for how fully 300 K excites the phonons, and times 0.97 for the rest: the current favours the states that scatter least, and the bands change within kT of the Fermi level. The rise with temperature and the value at 77 K are by Ziman's formula, which at 77 K lay 10 to 80% above the full Boltzmann equation in our tests.", "The wire is a square one along c, the best of three directions at right angles, whose walls scatter every electron diffusely. Wires in other directions may differ: in our two tests on cubic metals, they gave up to 7% more in NiAl, and about twice as much in ReO₃."]}, "run_times": {"this_property": ["r²SCAN single point, 2 runs (6 atoms): 5 s (96 k-points) and 9 s (972 k-points) on 4 vCPUs (Intel Xeon).", "r²SCAN relaxation (6 atoms, 490 k-points, 4 steps): 10 s on 4 vCPUs (Intel Xeon).", "r²SCAN relaxation (6 atoms, 972 k-points, 3 steps): 6 s on 16 vCPUs (Intel Xeon).", "r²SCAN DFPT electron–phonon coupling with its ground state, Boltzmann resistivity and Eliashberg equations (6 atoms, 486 k-points, 18-point q-mesh, 9,216-point fine k- and q-mesh): 5.4 min on 60 vCPUs (Intel Xeon).", "Together these used 5.5 vCPU-hours."]}}